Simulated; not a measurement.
{"formula": "C14H18MgO6", "space_group": "P2_1/c", "property": "band gap", "method": {"name": "HSE06, without phonons or spin–orbit coupling, but for the values that name the coupling", "program": "dft", "known_error": "In our tests on crystals other than halides to which it gave 4 to 6 eV, HSE06 missed 14 measured band gaps by 0.4 eV on average, nearly always too narrow, and 28 edges of absorption by as much, either way."}, "notes": ["Coordinates of k are in the reciprocal axes of the conventional cell."], "caution": "The crystal's structure or ground state is in some doubt; see the notes after the results.", "structure": {"cell": {"a": 7.63, "b": 12.396, "c": 7.253, "beta": 101.64}, "sites": [["Mg", "2a", 0, 0, 0], ["H", "4e", 0.1284, 0.3018, 1.1271], ["H", "4e", 0.3002, 0.12, 0.5553], ["H", "4e", 0.2502, 0.2535, 0.469], ["H", "4e", 0.3098, 0.5938, 0.8124], ["H", "4e", 0.4147, 0.657, 0.6473], ["H", "4e", 0.4518, -0.02, 0.6639], ["H", "4e", 0.4701, 0.6613, 0.1657], ["H", "4e", 0.4173, 0.7209, 0.866], ["H", "4e", 0.4605, 0.0842, 0.1238], ["C", "4e", 0.0659, 0.1315, 0.3457], ["C", "4e", 0.1191, 0.6677, 0.2005], ["C", "4e", 0.1579, 0.7213, 0.6709], ["C", "4e", 0.1936, 0.1785, 0.511], ["C", "4e", 0.2532, 0.5903, 0.2855], ["C", "4e", 0.337, 0.6722, 0.7561], ["C", "4e", 0.4396, 0.5926, 0.2459], ["O", "4e", 0.0393, 0.6572, 0.5922], ["O", "4e", 0.1248, 0.0582, 0.2572], ["O", "4e", 0.2199, 0.5112, 0.3801]], "relaxed_in": "r²SCAN+rVV10", "starting_structure": "a measured one from the Crystallography Open Database"}, "values": {"band_gap_eV": 4.32, "gap_type": "direct", "valence_top_at": "Γ", "conduction_bottom_at": "Γ", "least_direct_gap_eV": 4.32, "band_gap_with_spin_orbit_eV": 4.32}, "ground_state": {"method": "r²SCAN+rVV10", "program": "dft", "energy_above_hull_meV_per_atom": 167, "band_gap_eV": 3.45, "magnetic_order": "none"}, "notes_on_the_results": {"notes": ["The conduction bands are as low at a point near k = (0.22, 0, 0.2), to within 0.01 eV.", "Spin–orbit coupling doesn't change the gap in r²SCAN on this structure, and so is taken not to change HSE06's.", "The remaining notes are on the crystal's structure and ground state.", "The crystal's relaxation moved far from the starting structure.", "Its volume ends 14% smaller and its cell's c ends 13% shorter than in the measured structure from which it began. The calculation leaves out thermal and zero-point expansion."]}, "run_times": {"this_property": ["HSE06 single point with band energies (78 atoms, 8 k-points, bands at 5 k-points): 31 s on 32 vCPUs (AMD EPYC).", "r²SCAN single point, 2 runs (78 atoms): 11 s (20 k-points) and 17 s (60 k-points) on 16 vCPUs (AMD EPYC).", "r²SCAN single point with band energies, 3 runs (78 atoms, 20 k-points): from 12 s (bands at 10 k-points) to 25 s (bands at 69 k-points) on 16 vCPUs (AMD EPYC), summing to 51 s.", "r²SCAN+SOC single point with band energies (78 atoms, 20 k-points, with a search for the band edges over many further k-points): 42 s on 16 vCPUs (AMD EPYC).", "Together these used 49 vCPU-minutes.", "Of these, the runs added for a study of the band edges with spin–orbit coupling (methods run: r²SCAN, r²SCAN+SOC) used 32 vCPU-minutes.", "A calculation may also rest on runs that weren't added for it."]}}